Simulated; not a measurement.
{"formula": "CdSe", "space_group": "P6_3mc", "property": "dielectric response", "method": {"name": "r²SCAN perturbation theory for the field, and r²SCAN+rVV10 finite displacements for the vibrations, at 0 K", "program": "dft", "known_error": "In our tests against measurements, in r²SCAN, electronic permittivities of main-group and closed-shell compounds were typically 4% too high (65 crystals), and static ones under 20 were 4% off (85, mostly measured at room temperature)."}, "notes": ["In our tests on crystals that have gaps under 1.5 eV and no Pb or Bi, the electronic permittivity was up to 40% off.", "The indices and the reflectance, at normal incidence, hold well below the gap and above the vibrations, and the polarisability is by Clausius and Mossotti's relation. A single permittivity is a mean over directions, and the single index and the reflectance follow from the mean electronic permittivity. The principal indices are listed lowest first, and the birefringence is their spread.", "Tensors have x along a and y in the plane of a and b, and a Born tensor is that of the atom at its site's listed position, with a row for each direction of the field. An element's sites are numbered in the structure's order.", "The listed frequencies are harmonic, at Γ and transverse, with each degenerate set given once. Stability away from Γ wasn't calculated.", "The static permittivity is for a cell that keeps its shape, so it leaves out any part from a piezoelectric strain.", "The remaining notes are on the crystal's structure and ground state.", "A crystal with this formula and space group has been made, but this one began from another, predicted structure, and needn't have the same arrangement of atoms."], "caution": "Some of these results are doubtful; see the notes after them.", "values": {"static_permittivity": 9.73, "electronic_permittivity": 6.45, "ionic_permittivity": 3.28, "refractive_index": 2.54, "principal_refractive_indices": [2.538, 2.538, 2.542], "birefringence": 0.003, "reflectance_below_the_gap": 0.189, "electronic_polarisability_Å3_per_formula_unit": 8.74, "static_permittivity_tensor": [[9.65, 0, 0], [0, 9.65, 0], [0, 0, 9.87]], "electronic_permittivity_tensor": [[6.44, 0, 0], [0, 6.44, 0], [0, 0, 6.46]], "born_charges_e": [{"site": "Cd1", "mean": 2.22, "tensor": [[2.2, 0, 0], [0, 2.2, 0], [0, 0, 2.27]]}, {"site": "Cd2", "mean": 2.22, "tensor": [[2.22, 0, 0], [0, 2.22, 0], [0, 0, 2.24]]}, {"site": "Se1", "mean": -2.22, "tensor": [[-2.21, 0, 0], [0, -2.21, 0], [0, 0, -2.26]]}, {"site": "Se2", "mean": -2.22, "tensor": [[-2.21, 0, 0], [0, -2.21, 0], [0, 0, -2.25]]}], "infrared_active_frequencies_cm-1": [31, 123, 167, 168, 174, 189], "permittivity_that_each_adds": [0.0, 0.0, 1.14, 2.14, 0.0, 0.0], "other_optical_frequencies_cm-1": [26, 27, 84, 85, 170, 172, 199, 199], "highest_polar_longitudinal_frequency_cm-1": 206}, "measured": ["Measured on CdSe (wurtzite, P63mc): electronic permittivity 6.1 (averaged).", "Measured on CdSe (wurtzite, P63mc): electronic permittivity 6.1 (directional average).", "Measured on CdSe (phase not stated): refractive index 2.55 (below the gap).", "Measured on CdSe (phase not stated): refractive index 2.45 (over 1-8 um).", "Measured on CdSe (wurtzite, P63mc): size of the birefringence 0.019 (single crystal).", "Measured on CdSe (wurtzite, P63mc): static permittivity 10.6 (300 K).", "Measured on CdSe (hexagonal, P63mc): static permittivity 10.6 (298 K).", "Measured on CdSe (hexagonal, P63mc): static permittivity 10.2.", "Measured on CdSe (wurtzite, P63mc): zone-centre LO phonon 211 cm⁻¹ (single crystal, A1).", "Measured on CdSe (hexagonal, P63mc): zone-centre LO phonon 218 cm⁻¹ (infrared lattice spectra)."], "structure": {"cell": {"a": 4.316, "c": 14.081}, "sites": [["Cd", "2a", 0, 0, 0], ["Cd", "2b", "1/3", "2/3", 0.2501], ["Se", "2a", 0, 0, 0.1877], ["Se", "2b", "1/3", "2/3", 0.4379]], "relaxed_in": "r²SCAN+rVV10", "starting_structure": "a calculated one from the Open Quantum Materials Database"}, "ground_state": {"method": "r²SCAN+rVV10", "program": "dft", "energy_above_hull_meV_per_atom": 0, "magnetic_order": "none"}, "notes_on_the_results": {"notes": ["The least direct gap is only 1.05 eV in r²SCAN, whose gaps are usually too narrow, so the electronic permittivity and the figures that follow from it may be too large. In our tests r²SCAN's ε∞ was 7% above measurement in GaAs, but 29% in Cu₂O, whose band edge has d states.", "Of the 3.28 that the ions add to the mean permittivity, 2.14 comes from the vibration at 168 cm⁻¹ (kinetic energy 59% Se and 41% Cd) and 1.14 from that at 167 cm⁻¹ (59% Se and 41% Cd). The polar vibrations' mean frequency, weighted by what each adds and taken over inverse squares, is 168 cm⁻¹.", "The lowest optical vibration's kinetic energy is 63% Cd and 37% Se, and the highest one's 66% Se and 34% Cd.", "The remaining notes are on the crystal's structure and ground state.", "At its size, the gap in r²SCAN+rVV10 is typically 20 to 40% too narrow, by our tests, and can be under half the real one."]}, "run_times": {"this_property": ["r²SCAN+rVV10 finite-difference Γ-point phonons with their ground state (8 atoms, 147 k-points): 42 s on 16 vCPUs (AMD EPYC).", "r²SCAN DFPT permittivity and Born charges with their ground state (8 atoms, 147 k-points, 400-point k-mesh for the density and further k-points of its own for the field's response): 69 s on 16 vCPUs (AMD EPYC).", "Together these used 30 vCPU-minutes."]}}